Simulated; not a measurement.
{"formula": "BaPtGe2Si", "space_group": "I4mm", "property": "relaxed structure and formation energy", "method": {"name": "r²SCAN", "program": "dft", "known_error": "On alloys and other crystals with few anions or none in our tests, it missed measured formation enthalpies by 0.05 eV per atom and volumes by 1.5% on average. Its competing phases and elements may have used any of our builds. Put on one zero, their energies agreed within 0.13 meV per atom in nine of ten, but about one magnetic run in fifty ended in another state."}, "notes": ["A learned potential took the relaxation's first steps, and DFT finished it. No distortion of lower symmetry was looked for, except any that an order of spins or orbitals brings, so the crystal may be unstable against one.", "The values with spin–orbit coupling rest on a further run, with no atom moved. All the others leave it out.", "The hull is built from a list of measured and predicted phases of these elements, in the same method. Most of those were relaxed by a learned potential and then loosely by DFT, which in a few left the potential's cell as it was.", "In our tests the cohesive energies of 22 transition metals missed by 0.4 eV per atom on average, and a compound carries its elements' errors in proportion.", "The states at the Fermi level are averaged over about 0.1 eV.", "The formation energy is relative to bcc Ba, fcc Pt, diamond Ge and diamond Si.", "Our list of phases has no other structure of this formula, so none was compared."], "values": {"formation_energy_eV_per_atom": -0.653, "energy_above_hull_meV_per_atom": 54, "cohesive_energy_eV_per_atom": 4.68, "band_gap_eV": 0.0, "states_at_fermi_level_per_eV_per_atom": 0.33, "unenhanced_sommerfeld_coefficient_mJ_per_K2_per_mol_of_atoms": 0.77, "density_g_per_cm3": 8.02, "volume_Å3_per_atom": 20.94, "magnetic_order": "none", "formation_energy_with_spin_orbit_eV_per_atom": -0.646, "band_gap_with_spin_orbit_eV": 0.0, "states_at_fermi_level_with_spin_orbit_per_eV_per_atom": 0.32, "dimensions_of_bonding": 3, "is_polar": true, "nearest_neighbours_Å": {"Pt–Si": 2.44, "Pt–Ge": 2.56, "Ba–Ge": 3.36}, "neighbours": {"Ba": "8 Ge (4 at 3.36 and 4 at 3.44 Å), 4 Si at 3.38 Å and 5 Pt (4 at 3.52 and 1 at 3.63 Å) [1 more Si at 4.02 Å]", "Pt": "1 Si at 2.44 Å, 4 Ge at 2.56 Å and 5 Ba (4 at 3.52 and 1 at 3.63 Å)", "Ge": "2 Pt at 2.56 Å, 2 Si at 2.70 Å, 4 Ge at 3.22 Å and 4 Ba (2 at 3.36 and 2 at 3.44 Å)", "Si": "1 Pt at 2.44 Å, 4 Ge at 2.70 Å and 4 Ba at 3.38 Å [1 more Ba at 4.02 Å]"}, "lowest_mixture_of_other_formulas": [{"formula": "BaPt2Si2", "space_group": "C2/c", "share_of_atoms": 0.5, "formation_energy_eV_per_atom": -1.036, "structure_is_by_analogy": true}, {"formula": "BaGe2", "space_group": "Pnma", "share_of_atoms": 0.3, "formation_energy_eV_per_atom": -0.631, "structure_is_from": "the Materials Project"}, {"formula": "Ge", "share_of_atoms": 0.2}], "energy_above_that_mixture_meV_per_atom": 54}, "structure": {"cell": {"a": 4.554, "c": 10.095}, "sites": [["Ba", "2a", 0, 0, 0], ["Pt", "2a", 0, 0, 0.3597], ["Ge", "4b", 0, 0.5, 0.2445], ["Si", "2a", 0, 0, 0.6015]], "relaxed_in": "r²SCAN", "before_relaxation": {"source": "a calculated one from the Open Quantum Materials Database", "space_group": "I4mm", "cell": {"a": 4.587, "c": 10.201}, "sites": [["Ba", "2a", 0, 0, 0], ["Pt", "2a", 0, 0, 0.3599], ["Ge", "4b", 0, 0.5, 0.2444], ["Si", "2a", 0, 0, 0.6007]]}}, "notes_on_the_results": {"notes": ["No moments survive from a start with parallel spins."]}, "run_times": {"relaxation_and_ground_state": ["The learned potential PET-MAD, first guess at the structure, which DFT may not use (5 atoms): 13 s on 4 vCPUs (AMD EPYC).", "r²SCAN single point, 4 runs (5 atoms): from 7 s (400 k-points, light settings) to 14 s (864 k-points) on 4 vCPUs (AMD EPYC), summing to 40 s.", "r²SCAN relaxation (5 atoms, 400 k-points, 4 steps): 18 s on 4 vCPUs (AMD EPYC).", "r²SCAN single point with band energies (5 atoms, 400 k-points, bands at 199 k-points): 26 s on 4 vCPUs (AMD EPYC).", "r²SCAN single point with density of states (5 atoms, 243 k-points, 1,944-point k-mesh for the density of states): 21 s on 4 vCPUs (AMD EPYC).", "r²SCAN+SOC single point with density of states (5 atoms, 243 k-points, 1,944-point k-mesh for the density of states): 16 s on 16 vCPUs (AMD EPYC).", "Together these used 12 vCPU-minutes."]}}